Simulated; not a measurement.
{"formula": "Pr2ThS5", "space_group": "Pnma", "property": "large polarons", "method": {"name": "r²SCAN, by Fröhlich's model and Feynman's solution of it, from the band masses, the Born charges and the vibrations at Γ", "program": "our DFT code", "known_error": "In our tests on six simple semiconductors and halides, the electrons' coupling lay within 20% of the value that follows from measurements in five (listed by Devreese, arXiv:cond-mat/0004497) and was half of it in CuCl (whose measured phonon we took from memory), and holes, edges of d or f bands and compounds of Pb, Bi or Po weren't tested; none of those tests used our PAW files with 4f in the core."}, "notes": ["Spin–orbit coupling is left out. Where an edge is made of the levels of Th, other than s levels, it can change that carrier's mass severalfold, and the other values change with the mass.", "With 4f held in the core, the band edges are those of the other electrons, and the real crystal may have a 4f level between them.", "Masses are in electron masses, at the polar phonons' energy from each band edge, and α is the Fröhlich coupling. The model leaves out short-range forces, which can trap a carrier whatever its α.", "The remaining notes are on the crystal's structure and ground state.", "Pr is calculated as trivalent, with its 4f electrons held in the core, so their moment and levels are left out. Its PAW file is pslibrary's, regenerated with an added f projector that was set by agreement with VASP.", "The gap in r²SCAN is typically 20 to 30% too narrow, by our tests.", "The ground state's values with spin–orbit coupling are our DFT code's without it, plus the changes that VASP finds in r²SCAN, since our DFT code can't add it with our PAW files that hold 4f electrons in the core."], "values": {"electron_frohlich_coupling": 1.35, "electron_polaron_binding_meV": 49, "electron_polaron_mass_m_e": 0.84, "hole_frohlich_coupling": 1.56, "hole_polaron_binding_meV": 56, "hole_polaron_mass_m_e": 1.2, "mean_longitudinal_polar_phonon_meV": 35}, "structure": {"cell": {"a": 12.16, "b": 8.294, "c": 7.618}, "sites": [["Pr", "8d", 0.1777, 0.0001, 0.0191], ["Th", "4c", 0.4913, 0.25, 0.0741], ["S", "4c", 0.2157, 0.25, 0.3005], ["S", "4c", 0.3138, 0.25, 0.8279], ["S", "4c", 0.4985, 0.25, 0.4566], ["S", "8d", 0.0996, 0.0415, 0.661]], "relaxed_in": "r²SCAN", "starting_structure": "a calculated one from the Materials Project"}, "ground_state": {"method": "r²SCAN", "program": "our DFT code", "energy_above_hull_meV_per_atom": 0, "magnetic_order_without_4f_moments": "none"}, "notes_on_the_results": {"notes": ["ε∞ is 7.27 and ε₀ is 18.9, and 1/ε∞ − 1/ε₀, as a mean over directions, is 0.0846. The longitudinal polar modes that screen most lie between 30 and 40 meV.", "Electrons, at Γ: the conductivity mass is 0.65, and α uses ⟨√m⟩² = 0.65. Summed over the polar modes, α is 1.35, and with a mean phonon of 35 meV the length √(ħ/2mω) is 12.9 Å. The polaron is bound by 48.5 meV, and its mass is 0.84.", "Holes, at Γ: the conductivity mass is 0.85, and α uses ⟨√m⟩² = 0.86. Summed over the polar modes, α is 1.56, and with a mean phonon of 35 meV the length √(ħ/2mω) is 11.2 Å. The polaron is bound by 56.1 meV, and its mass is 1.2. By direction and band, the masses run from about 0.36 to 2.1 or more, so one mass stands for them only roughly.", "Each band within 0.12 eV of an edge is calculated out to 0.4 Å⁻¹ from it, and interpolated smoothly between the calculated directions. The conductivity mass is from the carriers' mean squared speed in those bands, by Boltzmann's weights. Their kT is set to two fifths of the phonons' energy, so that a parabolic band's current would be carried at that energy.", "For the coupling and the range of masses, a band is taken as a parabola in each direction, which understates α and the polaron's mass where it flattens further out. Where it doesn't reach the phonons' energy, the parabola is fitted where it comes nearest to that, and is rough. In the coupling, a split-off band counts by its Boltzmann factor at 300 K, or is left out if it's over 0.04 eV away and flat in some direction. A polaron's mass is the conductivity mass times the factor that Feynman's whole solution gives for the ellipsoid that best fits its band."]}, "run_times": {"this_property": ["Our DFT code, r²SCAN DFPT Γ-point phonons, permittivity and Born charges with their ground state (32 atoms, 24 k-points, 144-point k-mesh for the field's response in a reduced basis): 42 min on 16 vCPUs (Intel Xeon).", "Our DFT code, r²SCAN single point with band energies (32 atoms, 18 k-points, bands at 56 k-points): 56 s on 16 vCPUs (Intel Xeon).", "Together these used 11 vCPU-hours."]}}